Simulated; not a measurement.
{"material": "amorphous B₀.₆Be₀.₄O₁.₃ on 4H-SiC", "family": "amorphous insulators on GaN and silicon carbide", "design": {"channel": "4H-SiC", "host": "B", "guest": "Be", "share": 0.4, "nitrogen": 0}, "what": "one periodic stack of amorphous B₀.₆Be₀.₄O₁.₃ and 4H-SiC(0001), with two interfaces", "formula": "Be23B34C120H24O86Si120", "method": "Quenched from the melt with the learned potential PET-MAD, and partly relaxed in r²SCAN with the channel's inner planes held. The barriers use this stack's line-up, HSE06 edges for the channel, and dielectric-dependent PBE0 edges for the vibrating glass. The channel is two mirrored halves, whose backs are capped with hydrogen and face each other across a gap.", "check_against_measurements": {"summary": "Barriers for holes were compared with 18 photoemission values from three groups, mostly of simple oxides on GaN. A change of insulator within one group's values was 0.63 eV off, against 1.03 eV for predicting no change, but among the metal oxides alone it was hardly better than predicting no change. Barriers for electrons failed the same check (1.6 eV off, no better than no change), and oxynitrides, the interface's own dipole and the other properties are unchecked.", "properties": {"barrier for holes": {"bar": "missed, with an error in a change of 0.63 eV, where 0.5 was allowed and predicting no change gives 1.03", "least_change_taken_as_resolved": "0.65 eV"}}, "failed": {"barrier for electrons": "an error in a change of 1.63 eV, against a bar of 0.50 and 1.60 for predicting no change"}}, "known_limit": "Against 12 measured cases on GaN and SiC, ten of this method's conduction edges were within about 0.8 eV, as often high as low. MgO's was about 3 eV too low, and that of an oxide of Al and Ti 1.5 eV too high. So a change in the barrier for electrons between insulators was no better than predicting none.", "caveats": ["By our own rule, a cell is partly crystallised if its cations' strongest Bragg peak is over half a perfect crystal's. Glassy ones have 0.15 to 0.4 of it, and some lie between.", "The hybrid's gaps of these glasses can miss those of real films by about 2 eV either way. Silica's is 9.9 eV against a measured 8.9 (Afanas'ev and Stesmans, 2000), and MgO's barriers on GaN are 2.3 eV for holes and 0.1 for electrons, against a measured 1.2 and 2.8 (Supardan and colleagues, 2019)."], "quench_ps": 13.8, "partly_crystallised": false, "strongest_bragg_peak_of_the_cations": 0.136, "barriers_ev": {"electrons": 2.447, "holes": 3.606}, "r2scan_gap_at_one_k_point_ev": 2.596, "largest_force_left_ev_angstrom": 0.21, "structure_from_learned_potential": {"lattice_angstrom": [[9.228, 5.328, 0.0], [-9.228, 5.328, 0.0], [0.0, 0.0, 46.626]], "sites_fractional": [["Si", 0.9947, 0.4996, 0.5867], ["Si", 0.1611, 0.834, 0.5862], ["Si", 0.0023, 0.9984, 0.5879], ["Si", 0.1662, 0.34, 0.5876], ["Si", 0.3246, 0.6677, 0.5871], ["Si", 0.3357, 0.1711, 0.587], ["Si", 0.4971, 0.4999, 0.5856], ["Si", 0.6628, 0.8332, 0.5879], ["Si", 0.4994, 0.003, 0.5872], ["Si", 0.6717, 0.3383, 0.5885], ["Si", 0.8344, 0.6671, 0.5876], ["Si", 0.8379, 0.1684, 0.5883], ["C", 0.1612, 0.6674, 0.5729], ["C", 0.3318, 0.0019, 0.5743], ["C", 0.1669, 0.1708, 0.5753], ["C", 0.3317, 0.5039, 0.5736], ["C", 0.4962, 0.8335, 0.5747], ["C", 0.5022, 0.3346, 0.5739], ["C", 0.6659, 0.6681, 0.5747], ["C", 0.8335, 0.9994, 0.5753], ["C", 0.6693, 0.168, 0.5751], ["C", 0.8326, 0.502, 0.5731], ["C", 0.9981, 0.8347, 0.5727], ["C", 0.999, 0.3345, 0.5736], ["Si", 0.1653, 0.6666, 0.5332], ["Si", 0.333, 0.0003, 0.5337], ["Si", 0.1665, 0.1674, 0.5341], ["Si", 0.3327, 0.5008, 0.5334], ["Si", 0.4992, 0.8332, 0.5339], ["Si", 0.5008, 0.3334, 0.5336], ["Si", 0.6669, 0.6672, 0.5339], ["Si", 0.8334, 0.9998, 0.5342], ["Si", 0.6677, 0.1672, 0.5342], ["Si", 0.8334, 0.5005, 0.5335], ["Si", 0.9995, 0.8332, 0.5332], ["Si", 0.9995, 0.3333, 0.5336], ["C", 0.1667, 0.5, 0.5204], ["C", 0.3333, 0.8333, 0.5204], ["C", 0.1667, 1.0, 0.5204], ["C", 0.3333, 0.3333, 0.5204], ["C", 0.5, 0.6667, 0.5204], ["C", 0.5, 0.1667, 0.5204], ["C", 0.6667, 0.5, 0.5204], ["C", 0.8333, 0.8333, 0.5204], ["C", 0.6667, 1.0, 0.5204], ["C", 0.8333, 0.3333, 0.5204], ["C", 0.0, 0.6667, 0.5204], ["C", 0.0, 0.1667, 0.5204], ["Si", 0.1667, 0.5, 0.4797], ["Si", 0.3333, 0.8333, 0.4797], ["Si", 0.1667, 1.0, 0.4797], ["Si", 0.3333, 0.3333, 0.4797], ["Si", 0.5, 0.6667, 0.4797], ["Si", 0.5, 0.1667, 0.4797], ["Si", 0.6667, 0.5, 0.4797], ["Si", 0.8333, 0.8333, 0.4797], ["Si", 0.6667, 1.0, 0.4797], ["Si", 0.8333, 0.3333, 0.4797], ["Si", 0.0, 0.6667, 0.4797], ["Si", 0.0, 0.1667, 0.4797], ["C", 0.1667, 0.6667, 0.4662], ["C", 0.3333, 0.0, 0.4662], ["C", 0.1667, 0.1667, 0.4662], ["C", 0.3333, 0.5, 0.4662], ["C", 0.5, 0.8333, 0.4662], ["C", 0.5, 0.3333, 0.4662], ["C", 0.6667, 0.6667, 0.4662], ["C", 0.8333, 0.0, 0.4662], ["C", 0.6667, 0.1667, 0.4662], ["C", 0.8333, 0.5, 0.4662], ["C", 0.0, 0.8333, 0.4662], ["C", 0.0, 0.3333, 0.4662], ["Si", 0.1667, 0.6667, 0.4257], ["Si", 0.3333, 0.0, 0.4257], ["Si", 0.1667, 0.1667, 0.4257], ["Si", 0.3333, 0.5, 0.4257], ["Si", 0.5, 0.8333, 0.4257], ["Si", 0.5, 0.3333, 0.4257], ["Si", 0.6667, 0.6667, 0.4257], ["Si", 0.8333, 0.0, 0.4257], ["Si", 0.6667, 0.1667, 0.4257], ["Si", 0.8333, 0.5, 0.4257], ["Si", 0.0, 0.8333, 0.4257], ["Si", 0.0, 0.3333, 0.4257], ["C", 1.0, 0.5, 0.4124], ["C", 0.1667, 0.8333, 0.4124], ["C", 0.0, 0.0, 0.4124], ["C", 0.1667, 0.3333, 0.4124], ["C", 0.3333, 0.6667, 0.4124], ["C", 0.3333, 0.1667, 0.4124], ["C", 0.5, 0.5, 0.4124], ["C", 0.6667, 0.8333, 0.4124], ["C", 0.5, 1.0, 0.4124], ["C", 0.6667, 0.3333, 0.4124], ["C", 0.8333, 0.6667, 0.4124], ["C", 0.8333, 0.1667, 0.4124], ["Si", 1.0, 0.5, 0.3717], ["Si", 0.1667, 0.8333, 0.3717], ["Si", 0.0, 0.0, 0.3717], ["Si", 0.1667, 0.3333, 0.3717], ["Si", 0.3333, 0.6667, 0.3717], ["Si", 0.3333, 0.1667, 0.3717], ["Si", 0.5, 0.5, 0.3717], ["Si", 0.6667, 0.8333, 0.3717], ["Si", 0.5, 1.0, 0.3717], ["Si", 0.6667, 0.3333, 0.3717], ["Si", 0.8333, 0.6667, 0.3717], ["Si", 0.8333, 0.1667, 0.3717], ["C", 0.1667, 0.6667, 0.3582], ["C", 0.3333, 0.0, 0.3582], ["C", 0.1667, 0.1667, 0.3582], ["C", 0.3333, 0.5, 0.3582], ["C", 0.5, 0.8333, 0.3582], ["C", 0.5, 0.3333, 0.3582], ["C", 0.6667, 0.6667, 0.3582], ["C", 0.8333, 0.0, 0.3582], ["C", 0.6667, 0.1667, 0.3582], ["C", 0.8333, 0.5, 0.3582], ["C", 0.0, 0.8333, 0.3582], ["C", 0.0, 0.3333, 0.3582], ["H", 0.1667, 0.6667, 0.3353], ["H", 0.3333, 0.0, 0.3353], ["H", 0.1667, 0.1667, 0.3353], ["H", 0.3333, 0.5, 0.3353], ["H", 0.5, 0.8333, 0.3353], ["H", 0.5, 0.3333, 0.3353], ["H", 0.6667, 0.6667, 0.3353], ["H", 0.8333, 0.0, 0.3353], ["H", 0.6667, 0.1667, 0.3353], ["H", 0.8333, 0.5, 0.3353], ["H", 0.0, 0.8333, 0.3353], ["H", 0.0, 0.3333, 0.3353], ["Si", 0.9983, 0.4999, 0.999], ["Si", 0.1625, 0.8344, 0.001], ["Si", 0.9991, 0.9936, 0.9989], ["Si", 0.1661, 0.3289, 0.999], ["Si", 0.3368, 0.6691, 0.0003], ["Si", 0.3278, 0.1635, 0.0019], ["Si", 0.4999, 0.4981, 0.0014], ["Si", 0.6596, 0.8319, 0.9996], ["Si", 0.4915, 0.001, 0.9988], ["Si", 0.662, 0.338, 0.9992], ["Si", 0.8386, 0.6733, 0.0004], ["Si", 0.8311, 0.1662, 0.9989], ["C", 0.1666, 0.6663, 0.0123], ["C", 0.329, 0.9989, 0.0148], ["C", 0.1614, 0.163, 0.014], ["C", 0.3325, 0.4994, 0.0131], ["C", 0.4985, 0.8373, 0.014], ["C", 0.4964, 0.3313, 0.0146], ["C", 0.6665, 0.6677, 0.0131], ["C", 0.8314, 0.9981, 0.0117], ["C", 0.664, 0.1693, 0.0117], ["C", 0.8318, 0.5008, 0.0128], ["C", 0.9995, 0.8336, 0.0157], ["C", 0.9996, 0.3331, 0.0123], ["Si", 0.1666, 0.6665, 0.0535], ["Si", 0.3325, 0.9996, 0.0544], ["Si", 0.1652, 0.1655, 0.054], ["Si", 0.333, 0.4997, 0.0538], ["Si", 0.4998, 0.8345, 0.054], ["Si", 0.4996, 0.3328, 0.0545], ["Si", 0.667, 0.6673, 0.0538], ["Si", 0.8332, 0.9995, 0.0532], ["Si", 0.6661, 0.1672, 0.0531], ["Si", 0.8331, 0.5, 0.0536], ["Si", 0.0001, 0.8339, 0.0548], ["Si", 0.9999, 0.3332, 0.0533], ["C", 0.1667, 0.5, 0.0674], ["C", 0.3333, 0.8333, 0.0674], ["C", 0.1667, 1.0, 0.0674], ["C", 0.3333, 0.3333, 0.0674], ["C", 0.5, 0.6667, 0.0674], ["C", 0.5, 0.1667, 0.0674], ["C", 0.6667, 0.5, 0.0674], ["C", 0.8333, 0.8333, 0.0674], ["C", 0.6667, 1.0, 0.0674], ["C", 0.8333, 0.3333, 0.0674], ["C", 0.0, 0.6667, 0.0674], ["C", 0.0, 0.1667, 0.0674], ["Si", 0.1667, 0.5, 0.108], ["Si", 0.3333, 0.8333, 0.108], ["Si", 0.1667, 1.0, 0.108], ["Si", 0.3333, 0.3333, 0.108], ["Si", 0.5, 0.6667, 0.108], ["Si", 0.5, 0.1667, 0.108], ["Si", 0.6667, 0.5, 0.108], ["Si", 0.8333, 0.8333, 0.108], ["Si", 0.6667, 1.0, 0.108], ["Si", 0.8333, 0.3333, 0.108], ["Si", 0.0, 0.6667, 0.108], ["Si", 0.0, 0.1667, 0.108], ["C", 0.1667, 0.6667, 0.1215], ["C", 0.3333, 0.0, 0.1215], ["C", 0.1667, 0.1667, 0.1215], ["C", 0.3333, 0.5, 0.1215], ["C", 0.5, 0.8333, 0.1215], ["C", 0.5, 0.3333, 0.1215], ["C", 0.6667, 0.6667, 0.1215], ["C", 0.8333, 0.0, 0.1215], ["C", 0.6667, 0.1667, 0.1215], ["C", 0.8333, 0.5, 0.1215], ["C", 0.0, 0.8333, 0.1215], ["C", 0.0, 0.3333, 0.1215], ["Si", 0.1667, 0.6667, 0.162], ["Si", 0.3333, 0.0, 0.162], ["Si", 0.1667, 0.1667, 0.162], ["Si", 0.3333, 0.5, 0.162], ["Si", 0.5, 0.8333, 0.162], ["Si", 0.5, 0.3333, 0.162], ["Si", 0.6667, 0.6667, 0.162], ["Si", 0.8333, 0.0, 0.162], ["Si", 0.6667, 0.1667, 0.162], ["Si", 0.8333, 0.5, 0.162], ["Si", 0.0, 0.8333, 0.162], ["Si", 0.0, 0.3333, 0.162], ["C", 1.0, 0.5, 0.1754], ["C", 0.1667, 0.8333, 0.1754], ["C", 0.0, 0.0, 0.1754], ["C", 0.1667, 0.3333, 0.1754], ["C", 0.3333, 0.6667, 0.1754], ["C", 0.3333, 0.1667, 0.1754], ["C", 0.5, 0.5, 0.1754], ["C", 0.6667, 0.8333, 0.1754], ["C", 0.5, 1.0, 0.1754], ["C", 0.6667, 0.3333, 0.1754], ["C", 0.8333, 0.6667, 0.1754], ["C", 0.8333, 0.1667, 0.1754], ["Si", 1.0, 0.5, 0.216], ["Si", 0.1667, 0.8333, 0.216], ["Si", 0.0, 0.0, 0.216], ["Si", 0.1667, 0.3333, 0.216], ["Si", 0.3333, 0.6667, 0.216], ["Si", 0.3333, 0.1667, 0.216], ["Si", 0.5, 0.5, 0.216], ["Si", 0.6667, 0.8333, 0.216], ["Si", 0.5, 1.0, 0.216], ["Si", 0.6667, 0.3333, 0.216], ["Si", 0.8333, 0.6667, 0.216], ["Si", 0.8333, 0.1667, 0.216], ["C", 0.1667, 0.6667, 0.2295], ["C", 0.3333, 0.0, 0.2295], ["C", 0.1667, 0.1667, 0.2295], ["C", 0.3333, 0.5, 0.2295], ["C", 0.5, 0.8333, 0.2295], ["C", 0.5, 0.3333, 0.2295], ["C", 0.6667, 0.6667, 0.2295], ["C", 0.8333, 0.0, 0.2295], ["C", 0.6667, 0.1667, 0.2295], ["C", 0.8333, 0.5, 0.2295], ["C", 0.0, 0.8333, 0.2295], ["C", 0.0, 0.3333, 0.2295], ["H", 0.1667, 0.6667, 0.2525], ["H", 0.3333, 0.0, 0.2525], ["H", 0.1667, 0.1667, 0.2525], ["H", 0.3333, 0.5, 0.2525], ["H", 0.5, 0.8333, 0.2525], ["H", 0.5, 0.3333, 0.2525], ["H", 0.6667, 0.6667, 0.2525], ["H", 0.8333, 0.0, 0.2525], ["H", 0.6667, 0.1667, 0.2525], ["H", 0.8333, 0.5, 0.2525], ["H", 0.0, 0.8333, 0.2525], ["H", 0.0, 0.3333, 0.2525], ["O", 0.1808, 0.5482, 0.7903], ["B", 0.8817, 0.8418, 0.6902], ["Be", 0.1939, 0.7281, 0.6361], ["O", 0.7596, 0.7118, 0.6968], ["O", 0.1457, 0.6735, 0.6649], ["B", 0.3563, 0.184, 0.8083], ["B", 0.5395, 0.5298, 0.7375], ["B", 0.6742, 0.0961, 0.8929], ["O", 0.4121, 0.6263, 0.8255], ["O", 0.3035, 0.1943, 0.7821], ["O", 0.6465, 0.9915, 0.8728], ["O", 0.6482, 0.5628, 0.8277], ["O", 0.7094, 0.9092, 0.7348], ["Be", 0.258, 0.8021, 0.7149], ["O", 0.8594, 0.9665, 0.8774], ["B", 0.8167, 0.195, 0.937], ["O", 0.8311, 0.8305, 0.8133], ["B", 0.4127, 0.3992, 0.9142], ["Be", 0.7061, 0.7204, 0.8337], ["O", 0.6485, 0.2067, 0.886], ["O", 0.0496, 0.6616, 0.8053], ["O", 0.2156, 0.9036, 0.6993], ["B", 0.6535, 0.905, 0.6473], ["O", 0.0044, 0.8061, 0.9236], ["Be", 0.284, 0.1017, 0.8571], ["B", 0.011, 0.4597, 0.7394], ["O", 0.0762, 0.3766, 0.7475], ["O", 0.1736, 0.4724, 0.6684], ["O", 0.9548, 0.4382, 0.7129], ["B", 0.2405, 0.708, 0.8747], ["O", 0.0304, 0.1679, 0.6596], ["O", 0.1768, 0.3121, 0.9649], ["B", 0.5654, 0.2523, 0.8736], ["O", 0.3637, 0.6777, 0.9653], ["O", 0.345, 0.4627, 0.7858], ["B", 0.9319, 0.4632, 0.938], ["O", 0.8976, 0.1498, 0.7277], ["O", 0.9661, 0.8631, 0.6672], ["O", 0.0262, 0.1022, 0.8363], ["Be", 0.1693, 0.8561, 0.9131], ["O", 0.3974, 0.5062, 0.9011], ["B", 0.5734, 0.421, 0.951], ["B", 0.2835, 0.9975, 0.6793], ["Be", 0.3575, 0.6308, 0.7949], ["Be", 0.9733, 0.9797, 0.8158], ["O", 0.7284, 0.0873, 0.9185], ["O", 0.1319, 0.1923, 0.7421], ["O", 0.55, 0.6585, 0.742], ["O", 0.8528, 0.6747, 0.622], ["O", 0.5276, 0.4201, 0.7545], ["O", 0.3406, 0.8774, 0.7437], ["B", 0.0014, 0.8298, 0.9553], ["O", 0.6484, 0.8335, 0.6229], ["O", 0.8628, 0.1713, 0.6235], ["O", 0.3514, 0.3394, 0.6598], ["O", 0.4779, 0.4869, 0.6199], ["O", 0.2947, 0.0739, 0.8258], ["Be", 0.3393, 0.4657, 0.8209], ["O", 0.1587, 0.055, 0.8779], ["B", 0.0571, 0.6343, 0.8349], ["O", 0.5663, 0.583, 0.6638], ["Be", 0.4146, 0.3665, 0.7802], ["O", 0.695, 0.3551, 0.6224], ["O", 0.9017, 0.546, 0.9207], ["B", 0.3951, 0.8328, 0.7619], ["O", 0.6491, 0.3623, 0.9638], ["O", 0.7056, 0.3468, 0.7183], ["O", 0.4598, 1.0, 0.965], ["O", 0.145, 0.8259, 0.6216], ["Be", 0.1348, 0.1401, 0.7727], ["O", 0.9344, 0.549, 0.8483], ["O", 0.0058, 0.9733, 0.7828], ["O", 0.8333, 0.6566, 0.8865], ["O", 0.6275, 0.8155, 0.9647], ["O", 0.4965, 0.0102, 0.6218], ["Be", 0.1625, 0.3312, 0.656], ["B", 0.4664, 0.4701, 0.6479], ["B", 0.186, 0.5981, 0.6825], ["Be", 0.3384, 0.0235, 0.9518], ["O", 0.3212, 0.1578, 0.9665], ["O", 0.5599, 0.4903, 0.7097], ["B", 0.4149, 0.641, 0.9026], ["Be", 0.0564, 0.0291, 0.6568], ["O", 0.5354, 0.8962, 0.6609], ["Be", 0.8337, 0.4427, 0.6408], ["O", 0.8712, 0.703, 0.9662], ["O", 0.2898, 0.0076, 0.9206], ["O", 0.1913, 0.7458, 0.8967], ["O", 0.7812, 0.7684, 0.7631], ["O", 0.4461, 0.7846, 0.7802], ["B", 0.8712, 0.8508, 0.7843], ["O", 0.2844, 0.6599, 0.6217], ["O", 0.0051, 0.9657, 0.9641], ["O", 0.5467, 0.4154, 0.9219], ["O", 0.3653, 0.6844, 0.8779], ["O", 0.1677, 0.3684, 0.6222], ["O", 0.9933, 0.4911, 0.6223], ["O", 0.9965, 0.5052, 0.9642], ["B", 0.3165, 0.2033, 0.6488], ["O", 0.2273, 0.0866, 0.6667], ["O", 0.0891, 0.2457, 0.7947], ["O", 0.1453, 0.8448, 0.9661], ["B", 0.8438, 0.0054, 0.7234], ["Be", 0.9799, 0.8123, 0.635], ["O", 0.8198, 0.4363, 0.6728], ["B", 0.1187, 0.2351, 0.8233], ["O", 0.4852, 0.3258, 0.813], ["B", 0.8944, 0.1154, 0.6471], ["O", 0.8243, 0.1584, 0.9644], ["O", 0.6427, 0.3818, 0.8565], ["B", 0.7236, 0.9189, 0.8701], ["O", 0.7853, 0.9949, 0.66], ["B", 0.6814, 0.782, 0.7468], ["B", 0.9073, 0.6686, 0.9105], ["O", 0.292, 0.2654, 0.9181], ["B", 0.08, 0.5899, 0.7852], ["O", 0.2426, 0.6534, 0.7083], ["B", 0.4807, 0.9791, 0.6504], ["O", 0.5113, 0.4875, 0.9662], ["Be", 0.4724, 0.7128, 0.8516], ["O", 0.3432, 0.1804, 0.6221], ["O", 0.2341, 0.3352, 0.8376], ["O", 0.0136, 0.9789, 0.6225], ["B", 0.8236, 0.4076, 0.7005], ["O", 0.4209, 0.1928, 0.8758], ["Be", 0.2835, 0.1241, 0.9023], ["Be", 0.8129, 0.5359, 0.866], ["O", 0.4906, 0.7426, 0.9221], ["Be", 0.6001, 0.3808, 0.7281], ["Be", 0.0161, 0.0427, 0.8693], ["B", 0.0366, 0.235, 0.7376], ["O", 0.1949, 0.6929, 0.8468], ["Be", 0.2408, 0.2307, 0.9504], ["B", 0.6338, 0.598, 0.6887], ["O", 0.415, 0.0326, 0.6671], ["O", 0.9203, 0.9574, 0.708], ["Be", 0.1712, 0.4019, 0.7787], ["O", 0.01, 0.5556, 0.7588], ["Be", 0.1465, 0.5024, 0.6352], ["B", 0.4951, 0.7466, 0.9515], ["O", 0.6405, 0.7855, 0.8553], ["O", 0.8956, 0.3313, 0.9265], ["B", 0.5895, 0.4231, 0.8327]]}, "structure_after_r2scan": {"lattice_angstrom": [[9.228, 5.328, 0.0], [-9.228, 5.328, 0.0], [0.0, 0.0, 46.626]], "sites_fractional": [["Si", 0.9961, 0.4978, 0.5868], ["Si", 0.1635, 0.8335, 0.5858], ["Si", 0.0044, 0.9982, 0.5876], ["Si", 0.1676, 0.3374, 0.5878], ["Si", 0.327, 0.6673, 0.5871], ["Si", 0.3361, 0.1693, 0.5869], ["Si", 0.5007, 0.4995, 0.5875], ["Si", 0.6626, 0.8304, 0.5879], ["Si", 0.5008, 0.0022, 0.5872], ["Si", 0.6737, 0.3371, 0.589], ["Si", 0.8366, 0.6681, 0.5875], ["Si", 0.8378, 0.165, 0.5885], ["C", 0.1627, 0.6659, 0.5731], ["C", 0.3337, 0.0012, 0.5742], ["C", 0.1682, 0.17, 0.575], ["C", 0.3347, 0.5027, 0.5747], ["C", 0.4973, 0.8331, 0.5746], ["C", 0.5037, 0.3342, 0.5747], ["C", 0.6666, 0.6666, 0.5749], ["C", 0.8339, 0.9973, 0.5755], ["C", 0.6705, 0.1672, 0.5754], ["C", 0.8339, 0.5012, 0.5735], ["C", 0.0004, 0.8347, 0.5725], ["C", 0.9997, 0.3321, 0.5741], ["Si", 0.1653, 0.6662, 0.5332], ["Si", 0.3333, 0.0002, 0.5336], ["Si", 0.1667, 0.1674, 0.534], ["Si", 0.3336, 0.5006, 0.5339], ["Si", 0.4992, 0.833, 0.5338], ["Si", 0.5013, 0.3336, 0.534], ["Si", 0.6667, 0.6666, 0.534], ["Si", 0.8333, 0.9993, 0.5342], ["Si", 0.6679, 0.1671, 0.5343], ["Si", 0.8335, 0.5002, 0.5336], ["Si", 0.9998, 0.8333, 0.5331], ["Si", 0.9995, 0.3328, 0.5337], ["C", 0.1667, 0.5, 0.5204], ["C", 0.3333, 0.8333, 0.5204], ["C", 0.1667, 1.0, 0.5204], ["C", 0.3333, 0.3333, 0.5204], ["C", 0.5, 0.6667, 0.5204], ["C", 0.5, 0.1667, 0.5204], ["C", 0.6667, 0.5, 0.5204], ["C", 0.8333, 0.8333, 0.5204], ["C", 0.6667, 1.0, 0.5204], ["C", 0.8333, 0.3333, 0.5204], ["C", 0.0, 0.6667, 0.5204], ["C", 0.0, 0.1667, 0.5204], ["Si", 0.1667, 0.5, 0.4797], ["Si", 0.3333, 0.8333, 0.4797], ["Si", 0.1667, 1.0, 0.4797], ["Si", 0.3333, 0.3333, 0.4797], ["Si", 0.5, 0.6667, 0.4797], ["Si", 0.5, 0.1667, 0.4797], ["Si", 0.6667, 0.5, 0.4797], ["Si", 0.8333, 0.8333, 0.4797], ["Si", 0.6667, 1.0, 0.4797], ["Si", 0.8333, 0.3333, 0.4797], ["Si", 0.0, 0.6667, 0.4797], ["Si", 0.0, 0.1667, 0.4797], ["C", 0.1667, 0.6667, 0.4662], ["C", 0.3333, 0.0, 0.4662], ["C", 0.1667, 0.1667, 0.4662], ["C", 0.3333, 0.5, 0.4662], ["C", 0.5, 0.8333, 0.4662], ["C", 0.5, 0.3333, 0.4662], ["C", 0.6667, 0.6667, 0.4662], ["C", 0.8333, 0.0, 0.4662], ["C", 0.6667, 0.1667, 0.4662], ["C", 0.8333, 0.5, 0.4662], ["C", 0.0, 0.8333, 0.4662], ["C", 0.0, 0.3333, 0.4662], ["Si", 0.1667, 0.6667, 0.4257], ["Si", 0.3333, 0.0, 0.4257], ["Si", 0.1667, 0.1667, 0.4257], ["Si", 0.3333, 0.5, 0.4257], ["Si", 0.5, 0.8333, 0.4257], ["Si", 0.5, 0.3333, 0.4257], ["Si", 0.6667, 0.6667, 0.4257], ["Si", 0.8333, 0.0, 0.4257], ["Si", 0.6667, 0.1667, 0.4257], ["Si", 0.8333, 0.5, 0.4257], ["Si", 0.0, 0.8333, 0.4257], ["Si", 0.0, 0.3333, 0.4257], ["C", 1.0, 0.5, 0.4124], ["C", 0.1667, 0.8333, 0.4124], ["C", 0.0, 0.0, 0.4124], ["C", 0.1667, 0.3333, 0.4124], ["C", 0.3333, 0.6667, 0.4124], ["C", 0.3333, 0.1667, 0.4124], ["C", 0.5, 0.5, 0.4124], ["C", 0.6667, 0.8333, 0.4124], ["C", 0.5, 1.0, 0.4124], ["C", 0.6667, 0.3333, 0.4124], ["C", 0.8333, 0.6667, 0.4124], ["C", 0.8333, 0.1667, 0.4124], ["Si", 1.0, 0.5, 0.3717], ["Si", 0.1667, 0.8333, 0.3717], ["Si", 0.0, 0.0, 0.3717], ["Si", 0.1667, 0.3333, 0.3717], ["Si", 0.3333, 0.6667, 0.3717], ["Si", 0.3333, 0.1667, 0.3717], ["Si", 0.5, 0.5, 0.3717], ["Si", 0.6667, 0.8333, 0.3717], ["Si", 0.5, 1.0, 0.3717], ["Si", 0.6667, 0.3333, 0.3717], ["Si", 0.8333, 0.6667, 0.3717], ["Si", 0.8333, 0.1667, 0.3717], ["C", 0.1667, 0.6667, 0.3582], ["C", 0.3333, 0.0, 0.3582], ["C", 0.1667, 0.1667, 0.3582], ["C", 0.3333, 0.5, 0.3582], ["C", 0.5, 0.8333, 0.3582], ["C", 0.5, 0.3333, 0.3582], ["C", 0.6667, 0.6667, 0.3582], ["C", 0.8333, 0.0, 0.3582], ["C", 0.6667, 0.1667, 0.3582], ["C", 0.8333, 0.5, 0.3582], ["C", 0.0, 0.8333, 0.3582], ["C", 0.0, 0.3333, 0.3582], ["H", 0.1667, 0.6667, 0.3353], ["H", 0.3333, 0.0, 0.3353], ["H", 0.1667, 0.1667, 0.3353], ["H", 0.3333, 0.5, 0.3353], ["H", 0.5, 0.8333, 0.3353], ["H", 0.5, 0.3333, 0.3353], ["H", 0.6667, 0.6667, 0.3353], ["H", 0.8333, 0.0, 0.3353], ["H", 0.6667, 0.1667, 0.3353], ["H", 0.8333, 0.5, 0.3353], ["H", 0.0, 0.8333, 0.3353], ["H", 0.0, 0.3333, 0.3353], ["Si", 0.9967, 0.4992, 0.998], ["Si", 0.1628, 0.8325, 0.0011], ["Si", 0.9996, 0.993, 0.9989], ["Si", 0.1668, 0.3286, 0.9992], ["Si", 0.3377, 0.6683, 0.0003], ["Si", 0.3294, 0.1634, 0.0025], ["Si", 0.5006, 0.4973, 0.0016], ["Si", 0.6607, 0.8315, 0.0002], ["Si", 0.494, 0.0003, 0.9996], ["Si", 0.6634, 0.3368, 0.0001], ["Si", 0.8382, 0.6718, 0.0002], ["Si", 0.8323, 0.1665, 0.9997], ["C", 0.1662, 0.6643, 0.0117], ["C", 0.3296, 0.9978, 0.0148], ["C", 0.162, 0.1623, 0.014], ["C", 0.3332, 0.4988, 0.013], ["C", 0.499, 0.8361, 0.0143], ["C", 0.4975, 0.3309, 0.0148], ["C", 0.6673, 0.667, 0.0131], ["C", 0.8325, 0.9981, 0.0118], ["C", 0.6654, 0.1685, 0.0121], ["C", 0.8327, 0.5007, 0.0128], ["C", 0.9994, 0.8326, 0.0155], ["C", 0.0005, 0.3342, 0.012], ["Si", 0.1664, 0.6659, 0.0533], ["Si", 0.3323, 0.9992, 0.0545], ["Si", 0.1651, 0.1651, 0.054], ["Si", 0.3332, 0.4995, 0.0538], ["Si", 0.4998, 0.8342, 0.0541], ["Si", 0.4996, 0.3327, 0.0546], ["Si", 0.6671, 0.667, 0.0538], ["Si", 0.8335, 0.9994, 0.0533], ["Si", 0.6662, 0.1671, 0.0534], ["Si", 0.8335, 0.5001, 0.0536], ["Si", 0.0001, 0.8337, 0.0547], ["Si", 0.0004, 0.3339, 0.0532], ["C", 0.1667, 0.5, 0.0674], ["C", 0.3333, 0.8333, 0.0674], ["C", 0.1667, 1.0, 0.0674], ["C", 0.3333, 0.3333, 0.0674], ["C", 0.5, 0.6667, 0.0674], ["C", 0.5, 0.1667, 0.0674], ["C", 0.6667, 0.5, 0.0674], ["C", 0.8333, 0.8333, 0.0674], ["C", 0.6667, 1.0, 0.0674], ["C", 0.8333, 0.3333, 0.0674], ["C", 0.0, 0.6667, 0.0674], ["C", 0.0, 0.1667, 0.0674], ["Si", 0.1667, 0.5, 0.108], ["Si", 0.3333, 0.8333, 0.108], ["Si", 0.1667, 1.0, 0.108], ["Si", 0.3333, 0.3333, 0.108], ["Si", 0.5, 0.6667, 0.108], ["Si", 0.5, 0.1667, 0.108], ["Si", 0.6667, 0.5, 0.108], ["Si", 0.8333, 0.8333, 0.108], ["Si", 0.6667, 1.0, 0.108], ["Si", 0.8333, 0.3333, 0.108], ["Si", 0.0, 0.6667, 0.108], ["Si", 0.0, 0.1667, 0.108], ["C", 0.1667, 0.6667, 0.1215], ["C", 0.3333, 0.0, 0.1215], ["C", 0.1667, 0.1667, 0.1215], ["C", 0.3333, 0.5, 0.1215], ["C", 0.5, 0.8333, 0.1215], ["C", 0.5, 0.3333, 0.1215], ["C", 0.6667, 0.6667, 0.1215], ["C", 0.8333, 0.0, 0.1215], ["C", 0.6667, 0.1667, 0.1215], ["C", 0.8333, 0.5, 0.1215], ["C", 0.0, 0.8333, 0.1215], ["C", 0.0, 0.3333, 0.1215], ["Si", 0.1667, 0.6667, 0.162], ["Si", 0.3333, 0.0, 0.162], ["Si", 0.1667, 0.1667, 0.162], ["Si", 0.3333, 0.5, 0.162], ["Si", 0.5, 0.8333, 0.162], ["Si", 0.5, 0.3333, 0.162], ["Si", 0.6667, 0.6667, 0.162], ["Si", 0.8333, 0.0, 0.162], ["Si", 0.6667, 0.1667, 0.162], ["Si", 0.8333, 0.5, 0.162], ["Si", 0.0, 0.8333, 0.162], ["Si", 0.0, 0.3333, 0.162], ["C", 1.0, 0.5, 0.1754], ["C", 0.1667, 0.8333, 0.1754], ["C", 0.0, 0.0, 0.1754], ["C", 0.1667, 0.3333, 0.1754], ["C", 0.3333, 0.6667, 0.1754], ["C", 0.3333, 0.1667, 0.1754], ["C", 0.5, 0.5, 0.1754], ["C", 0.6667, 0.8333, 0.1754], ["C", 0.5, 1.0, 0.1754], ["C", 0.6667, 0.3333, 0.1754], ["C", 0.8333, 0.6667, 0.1754], ["C", 0.8333, 0.1667, 0.1754], ["Si", 1.0, 0.5, 0.216], ["Si", 0.1667, 0.8333, 0.216], ["Si", 0.0, 0.0, 0.216], ["Si", 0.1667, 0.3333, 0.216], ["Si", 0.3333, 0.6667, 0.216], ["Si", 0.3333, 0.1667, 0.216], ["Si", 0.5, 0.5, 0.216], ["Si", 0.6667, 0.8333, 0.216], ["Si", 0.5, 1.0, 0.216], ["Si", 0.6667, 0.3333, 0.216], ["Si", 0.8333, 0.6667, 0.216], ["Si", 0.8333, 0.1667, 0.216], ["C", 0.1667, 0.6667, 0.2295], ["C", 0.3333, 0.0, 0.2295], ["C", 0.1667, 0.1667, 0.2295], ["C", 0.3333, 0.5, 0.2295], ["C", 0.5, 0.8333, 0.2295], ["C", 0.5, 0.3333, 0.2295], ["C", 0.6667, 0.6667, 0.2295], ["C", 0.8333, 0.0, 0.2295], ["C", 0.6667, 0.1667, 0.2295], ["C", 0.8333, 0.5, 0.2295], ["C", 0.0, 0.8333, 0.2295], ["C", 0.0, 0.3333, 0.2295], ["H", 0.1667, 0.6667, 0.2525], ["H", 0.3333, 0.0, 0.2525], ["H", 0.1667, 0.1667, 0.2525], ["H", 0.3333, 0.5, 0.2525], ["H", 0.5, 0.8333, 0.2525], ["H", 0.5, 0.3333, 0.2525], ["H", 0.6667, 0.6667, 0.2525], ["H", 0.8333, 0.0, 0.2525], ["H", 0.6667, 0.1667, 0.2525], ["H", 0.8333, 0.5, 0.2525], ["H", 0.0, 0.8333, 0.2525], ["H", 0.0, 0.3333, 0.2525], ["O", 0.2013, 0.5244, 0.792], ["B", 0.9199, 0.8298, 0.6911], ["Be", 0.1976, 0.7296, 0.6363], ["O", 0.8222, 0.6897, 0.6992], ["O", 0.1495, 0.6768, 0.6654], ["B", 0.3847, 0.1735, 0.8134], ["B", 0.5909, 0.5043, 0.7374], ["B", 0.6838, 0.0692, 0.8952], ["O", 0.4406, 0.6157, 0.8252], ["O", 0.334, 0.1777, 0.7863], ["O", 0.6628, 0.9707, 0.8743], ["O", 0.6668, 0.5416, 0.8361], ["O", 0.7774, 0.8854, 0.7477], ["Be", 0.2762, 0.8047, 0.7144], ["O", 0.8785, 0.9549, 0.8815], ["B", 0.8257, 0.1913, 0.9373], ["O", 0.8999, 0.8042, 0.8269], ["B", 0.4266, 0.4034, 0.9148], ["Be", 0.7692, 0.692, 0.8514], ["O", 0.6269, 0.1577, 0.8921], ["O", 0.0387, 0.6004, 0.8084], ["O", 0.2317, 0.91, 0.7012], ["B", 0.6499, 0.8941, 0.6474], ["O", 0.0108, 0.8018, 0.9222], ["Be", 0.297, 0.0998, 0.861], ["B", 0.0282, 0.424, 0.7408], ["O", 0.1104, 0.3557, 0.7482], ["O", 0.1712, 0.4704, 0.6682], ["O", 0.9637, 0.3946, 0.7152], ["B", 0.263, 0.7093, 0.8741], ["O", 0.0241, 0.1598, 0.6604], ["O", 0.1781, 0.3116, 0.965], ["B", 0.574, 0.2317, 0.8789], ["O", 0.3665, 0.6779, 0.9653], ["O", 0.3737, 0.4441, 0.7856], ["B", 0.9239, 0.4595, 0.9363], ["O", 0.9271, 0.1242, 0.7323], ["O", 0.9901, 0.8657, 0.666], ["O", 0.0473, 0.0999, 0.8401], ["Be", 0.184, 0.8555, 0.9132], ["O", 0.4129, 0.5116, 0.9021], ["B", 0.5801, 0.4213, 0.9517], ["B", 0.2928, 0.0028, 0.6805], ["Be", 0.3782, 0.6145, 0.7952], ["Be", 0.0265, 0.9662, 0.8245], ["O", 0.7572, 0.0755, 0.9193], ["O", 0.1598, 0.1645, 0.7468], ["O", 0.6187, 0.6347, 0.7455], ["O", 0.8585, 0.6814, 0.6215], ["O", 0.5407, 0.3758, 0.7518], ["O", 0.3837, 0.8781, 0.7406], ["B", 0.0027, 0.827, 0.9557], ["O", 0.6405, 0.8227, 0.623], ["O", 0.8574, 0.1623, 0.6243], ["O", 0.4429, 0.3311, 0.6618], ["O", 0.4932, 0.4919, 0.6224], ["O", 0.3009, 0.0613, 0.8303], ["Be", 0.3815, 0.4548, 0.8209], ["O", 0.1716, 0.0527, 0.8815], ["B", 0.0666, 0.5985, 0.838], ["O", 0.6416, 0.573, 0.6629], ["Be", 0.4225, 0.3369, 0.7756], ["O", 0.699, 0.3513, 0.6232], ["O", 0.895, 0.539, 0.9155], ["B", 0.4225, 0.8159, 0.7583], ["O", 0.654, 0.3619, 0.9645], ["O", 0.7097, 0.2832, 0.7171], ["O", 0.4673, 0.0002, 0.9656], ["O", 0.1492, 0.8257, 0.6214], ["Be", 0.1581, 0.1145, 0.7781], ["O", 0.9587, 0.5154, 0.8555], ["O", 0.0384, 0.9496, 0.7911], ["O", 0.8482, 0.6593, 0.8815], ["O", 0.6305, 0.8161, 0.9653], ["O", 0.4996, 0.008, 0.622], ["Be", 0.1293, 0.3227, 0.6551], ["B", 0.5286, 0.4624, 0.6482], ["B", 0.1856, 0.5966, 0.6824], ["Be", 0.3522, 0.0306, 0.9528], ["O", 0.3259, 0.1585, 0.967], ["O", 0.6161, 0.4725, 0.7095], ["B", 0.4319, 0.6472, 0.9027], ["Be", 0.0695, 0.0324, 0.6557], ["O", 0.5354, 0.8933, 0.6615], ["Be", 0.8401, 0.4114, 0.6411], ["O", 0.8712, 0.7001, 0.9657], ["O", 0.2997, 0.006, 0.9222], ["O", 0.2149, 0.7519, 0.8958], ["O", 0.8113, 0.7253, 0.7784], ["O", 0.4598, 0.7556, 0.7767], ["B", 0.9135, 0.8184, 0.7972], ["O", 0.2862, 0.6597, 0.6219], ["O", 0.0053, 0.962, 0.9639], ["O", 0.5599, 0.4184, 0.9224], ["O", 0.3889, 0.688, 0.8769], ["O", 0.1693, 0.3635, 0.6229], ["O", 0.9972, 0.4855, 0.6226], ["O", 0.9847, 0.5063, 0.9625], ["B", 0.3494, 0.2013, 0.6497], ["O", 0.2406, 0.0943, 0.6681], ["O", 0.1163, 0.2298, 0.7971], ["O", 0.1422, 0.8383, 0.966], ["B", 0.8824, 0.9797, 0.7295], ["Be", 0.9904, 0.8155, 0.6335], ["O", 0.8375, 0.3864, 0.673], ["B", 0.1459, 0.2274, 0.8259], ["O", 0.517, 0.2996, 0.8202], ["B", 0.8878, 0.1014, 0.6473], ["O", 0.8316, 0.1667, 0.9652], ["O", 0.6712, 0.3596, 0.8637], ["B", 0.7421, 0.8992, 0.8733], ["O", 0.7831, 0.979, 0.66], ["B", 0.7396, 0.7508, 0.7572], ["B", 0.9157, 0.6752, 0.9076], ["O", 0.3047, 0.2706, 0.9194], ["B", 0.0871, 0.5476, 0.7875], ["O", 0.2422, 0.6477, 0.7086], ["B", 0.4847, 0.9782, 0.6504], ["O", 0.5127, 0.4841, 0.9662], ["Be", 0.5023, 0.697, 0.852], ["O", 0.3368, 0.1708, 0.6219], ["O", 0.2676, 0.3283, 0.8385], ["O", 0.02, 0.9826, 0.6222], ["B", 0.8333, 0.3541, 0.7009], ["O", 0.4331, 0.1953, 0.8792], ["Be", 0.2964, 0.1266, 0.9051], ["Be", 0.8406, 0.5043, 0.8743], ["O", 0.4975, 0.7481, 0.9226], ["Be", 0.6098, 0.3298, 0.725], ["Be", 0.0323, 0.0457, 0.8731], ["B", 0.0672, 0.2099, 0.7408], ["O", 0.2097, 0.6816, 0.8466], ["Be", 0.2492, 0.2357, 0.9513], ["B", 0.6987, 0.5803, 0.6888], ["O", 0.422, 0.0367, 0.667], ["O", 0.9465, 0.9405, 0.7091], ["Be", 0.1991, 0.3825, 0.7801], ["O", 0.0178, 0.5113, 0.7611], ["Be", 0.1561, 0.5052, 0.6342], ["B", 0.4989, 0.7489, 0.9521], ["O", 0.6658, 0.7613, 0.861], ["O", 0.8857, 0.3265, 0.9254], ["B", 0.6167, 0.4026, 0.8395]]}, "definitions": "The barrier for holes is the channel's valence edge less the insulator's, and that for electrons is the insulator's conduction edge less the channel's. By our own rule, the glass's valence edge passes over one filled level for every 20 anions, which in oxides usually puts it 0.2 to 0.7 eV under the highest, and with nitrogen can put it further. Its conduction edge passes over up to as many empty levels that are spread over fewer than ten atoms.", "run_times": ["r²SCAN and HSE06 on the channel's crystal (8 atoms): 8 s on 16 vCPUs (Intel Xeon).", "melt, quench and vibrations of the glass with PET-MAD, 6 runs (138 atoms): 2,445 to 4,229 s each on 4 vCPUs (AMD EPYC).", "r²SCAN relaxation of the glass in the DFT code, 6 runs (138 atoms): 174 to 626 s each on 16 vCPUs (Intel Xeon).", "levels of the glass in the DFT code, once with HSE06 and twice with dielectric-dependent PBE0, 6 runs (138 atoms): 273 to 420 s each on 16 vCPUs (Intel Xeon).", "melt and quench of the insulator on the channel with PET-MAD, 10 runs (311 atoms): 763 to 2,041 s each on 16 vCPUs (AMD EPYC, Intel Xeon).", "r²SCAN relaxation of the stack in the DFT code, 10 runs (407 atoms): 198 to 306 s each on 16 vCPUs (Intel Xeon)."]}